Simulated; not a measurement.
{"formula": "Pd2AuGe4", "space_group": "R-3m", "property": "Mössbauer parameters", "of": {"nucleus": "197Au"}, "method": {"name": "r²SCAN", "program": "dft", "known_error": "Those of linear gold(I) were 11 to 38% too small, and those of square-planar gold(III) up to 1.9 mm/s off, most of all where the measured one is near zero."}, "notes": ["Spin–orbit coupling is left out, which can move the gradients at and beside Au. In our tests it moved some heavy elements' by next to nothing, and Bi's in Bi₂Se₃ by over half.", "The line was fitted to shifts from −1.47 to +2.45 mm/s, so one outside that range may be further off."], "values": {"sites": {"Au": {"isomer_shift_mm_per_s": null, "quadrupole_splitting_mm_per_s": -1.78, "Vzz_1e21_V_per_m2": -16.7, "asymmetry": 0, "Vzz_axis": "along c (towards a neighbouring Pd)"}}}, "structure": {"cell": {"a": 4.033, "c": 27.095}, "sites": [["Pd", "6c", 0, 0, 0.1011], ["Au", "3a", 0, 0, 0], ["Ge", "6c", 0, 0, 0.1959], ["Ge", "6c", 0, 0, 0.3857]], "relaxed_in": "r²SCAN", "starting_structure": "a calculated one from the Alexandria database"}, "ground_state": {"method": "r²SCAN", "program": "dft", "energy_above_hull_meV_per_atom": 109, "magnetic_order": "none"}, "notes_on_the_results": {"notes": ["The parameters are for atoms at rest. Velocities are for the γ ray of 77.3 keV. The splitting has the sign of eQVzz, for the ground level's tabulated quadrupole moment Q of +547 mb (Stone, IAEA, INDC(NDS)-0833, 2021).", "At Au the isomer shift comes out as +3.09 mm/s.", "By Löwdin's projections in the DFT code, Au's d orbitals hold 9.54 electrons, and dxy + dx²−y² − (dxz + dyz)/2 − dz² is +0.01, with z along the axis of Vzz. These counts move charge from anions to cations, so they compare only between sites with like neighbours, and to about 0.03 electron. A positive imbalance makes Vzz more positive, but uneven p orbitals, which aren't counted, often outweigh it.", "The isomer shift is against a source in Pt, from the density at the nucleus by a straight line that is fitted to the measured shifts of 12 sites. It misses those by nearly a fifth of their range, so the shift isn't given as a value."]}, "run_times": {"this_property": ["r²SCAN single point with electric field gradients (7 atoms, 3,267 k-points): 99 s on 4 vCPUs (Intel Xeon).", "r²SCAN single point with electric field gradients on a coarser k-mesh as a check (7 atoms, 1,728 k-points): 56 s on 4 vCPUs (Intel Xeon).", "r²SCAN single point (7 atoms, 784 k-points): 30 s on 4 vCPUs (Intel Xeon).", "Together these used 12 vCPU-minutes."]}}